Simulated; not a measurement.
{"formula": "Al2Se3", "space_group": "P3m1", "property": "band gap", "method": {"name": "HSE06, without phonons or spin–orbit coupling, but for the values that name the coupling", "program": "dft", "known_error": "In our tests on 150 semiconductors to which it gave 1 to 4 eV, HSE06 missed the measured gap by 0.3 eV on average, and was up to about 1 eV too narrow in ionic ones."}, "notes": ["HSE06's band edges were sought on its k-mesh, at points where the ground state's bands lie at or near their edges, and where its own levels pointed to a narrower gap. So a place that symmetry doesn't fix is usually taken from those bands, and is only rough.", "Coordinates of k are in the reciprocal axes of the conventional cell."], "caution": "The crystal's structure or ground state is in some doubt; see the notes after the results.", "structure": {"cell": {"a": 3.751, "c": 9.421}, "sites": [["Al", "1a", 0, 0, 0], ["Al", "1b", "1/3", "2/3", 0.4106], ["Se", "1a", 0, 0, 0.2471], ["Se", "1b", "1/3", "2/3", 0.8849], ["Se", "1c", "2/3", "1/3", 0.5415]], "relaxed_in": "r²SCAN+rVV10", "starting_structure": "a calculated one from the Alexandria database"}, "values": {"band_gap_eV": 2.15, "gap_type": "indirect", "valence_top_at": "near k = (0.12, 0, 0.38)", "conduction_bottom_at": "M", "least_direct_gap_eV": 2.66, "least_direct_gap_at": "M", "band_gap_with_spin_orbit_eV": 2.1}, "measured": ["Measured on Al2Se3 (α): band gap 3.1 eV.", "Measured on Al2Se3 (defect wurtzite, P63mc): band gap 3.1 eV (300 K).", "Measured on Al2Se3 (wurtzite, P63mc): band gap 3.1 eV (298 K)."], "ground_state": {"method": "r²SCAN+rVV10", "program": "dft", "energy_above_hull_meV_per_atom": 22, "band_gap_eV": 1.77, "magnetic_order": "none"}, "notes_on_the_results": {"notes": ["The gap with spin–orbit coupling is HSE06's, less the 0.05 eV that the coupling takes from the gap in r²SCAN on this structure.", "The remaining notes are on the crystal's structure and ground state.", "The crystal's relaxation began in space group Cm with 5 atoms in the primitive cell, and ended within 0.03 Å of the higher symmetry of space group P3m1.", "The crystal lies 22 meV per atom above another structure of this formula, one built by analogy with a form of GaCrSe₃, in space group Pnma.", "Another structure of this formula, a measured one (COD 2310488) in space group Cc, lies 16 meV per atom below the crystal."]}, "run_times": {"this_property": ["HSE06 single point with band energies (5 atoms, 72 k-points, bands at 3 k-points): 14 s on 16 vCPUs (AMD EPYC).", "r²SCAN single point, 2 runs (5 atoms): 6 s (72 k-points) and 12 s (336 k-points) on 4 vCPUs (AMD EPYC).", "r²SCAN single point with band energies, 3 runs (5 atoms, 72 k-points): from 8 s (bands at 165 k-points) to 12 s (bands at 66 k-points) on 4 vCPUs, summing to 28 s.", "r²SCAN+SOC single point with band energies (5 atoms, 72 k-points, with a search for the band edges over many further k-points): 12 s on 16 vCPUs (AMD EPYC).", "Together these used 10 vCPU-minutes.", "Of these, the runs added for a study of the band edges with spin–orbit coupling (methods run: r²SCAN, r²SCAN+SOC) used 6.3 vCPU-minutes.", "A calculation may also rest on runs that weren't added for it."]}}